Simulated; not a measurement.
{"formula": "Ge2As2Se5", "space_group": "P-3m1", "property": "Bader charges", "method": {"name": "r²SCAN+rVV10, with Bader's analysis of the density", "program": "our DFT code", "known_error": "In our tests on over 100 crystals, our DFT code's and VASP's mean charges of an element differed by 0.01 e in the median, and by about 0.3 e at most, in perchlorates, where our DFT code's match a calculation with all the electrons."}, "notes": ["Sites are numbered by element in the order of the structure's list, and are given only where an element's atoms differ by 0.05 e or more.", "A Bader charge is not an oxidation state: in a salt it's usually smaller, and in an alloy it also counts how the atoms share the space.", "Our own script averages the atoms' charges, and gives any maximum of the density on a bond between two like atoms of a non-metal or metalloid to those atoms."], "caution": "The crystal's structure or ground state is in some doubt; see the notes after the results.", "values": {"mean_charges_e": {"Ge": 0.72, "As": 0.6, "Se": -0.53}, "charges_of_unlike_sites_e": {"Se1": -0.71, "Se2": -0.36, "Se3": -0.61}, "mean_basin_volumes_Å3": {"Ge": 17.2, "As": 18.0, "Se": 26.5}}, "structure": {"cell": {"a": 3.849, "c": 15.819}, "sites": [["Ge", "2d", "1/3", "2/3", 0.1059], ["As", "2c", 0, 0, 0.3195], ["Se", "1a", 0, 0, 0], ["Se", "2d", "1/3", "2/3", 0.408], ["Se", "2d", "1/3", "2/3", 0.7919]], "relaxed_in": "r²SCAN+rVV10", "starting_structure": "a calculated one from the Alexandria database"}, "ground_state": {"method": "r²SCAN+rVV10", "program": "our DFT code", "energy_above_hull_meV_per_atom": 98, "magnetic_order": "none"}, "notes_on_the_results": {"notes": ["The remaining notes are on the crystal's structure and ground state.", "At its size, the gap in r²SCAN+rVV10 is typically 20 to 40% too narrow, by our tests, and can be under half the real one."]}, "run_times": {"this_property": ["Our DFT code, r²SCAN+rVV10 single point with Bader charges (9 atoms, 225 k-points): 19 s on 4 vCPUs (AMD EPYC)."]}}